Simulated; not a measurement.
{"formula": "K2NpGeTe4", "space_group": "P2/m", "property": "orbital make-up of the electronic states", "method": {"name": "r²SCAN+rVV10, with Löwdin's projections of the states", "program": "our DFT code", "known_error": "In our tests on 61 crystals, our DFT code and VASP agreed within 0.05 eV on a centre and 1 point on a share nine times in ten, but another choice of orbitals often changes a share by 10 to 60% of itself, and typically moves a centre by 0.1 eV, or by 0.3 for an early metal's d and 0.7 for a metal's p."}, "notes": ["Our DFT code projects the states on free atoms' orbitals, made orthogonal by Löwdin's method, and our own script averages over energy, so counts and shares are approximate.", "A shell's centre is the mean energy of the middle 80% of its filled states, over all its element's atoms, and its marks are the means around their 10% and 90% points. Its count includes its share of the bonds, so a formally empty shell has one too.", "Energies are from the valence-band top, and states are counted down to −12 eV, or −17 for K 3p, Np 6d, Ge 4s, Ge 4p, Te 5s and Te 5p. A shell may have gaps between its marks, so its centre is a mean and needn't be a level. Weight in a distant band can pull a mark far out, and the centre too.", "In reality the 5f states of Np are much changed by spin–orbit coupling and by correlation, which are left out, so their figures are only a rough guide.", "The shares of the highest filled and the lowest empty state are means over any states that are degenerate with them. Those within 0.3 eV can differ, since a flatter band nearby can outweigh that state.", "The rest of the states lies in shells that aren't named, such as most elements' outer s, or in no orbital, as between the atoms. Most metals' empty p shells aren't projected on, so their neighbours' counts and shares take in part of that weight.", "The d shell of Np is wide enough to take in part of the neighbours' states, so its weight in the filled states can be too high.", "These states are calculated without spin–orbit coupling, which would split Te 5p.", "The remaining notes are on the crystal's structure and ground state.", "A partly filled 5f shell has several states in r²SCAN, and a calculation can end in one that is up to 0.1 eV per atom above the lowest, with another gap and another ranking of the magnetic orders.", "The ground state's moments on neptunium are the spins alone, without the orbital moments that spin–orbit coupling brings. The real moments on neptunium, and their order, may be quite different, or they may vanish.", "With moments on an open 5f shell, the gap in r²SCAN+rVV10 was typically one to two thirds of HSE06's in our tests, both without spin–orbit coupling, which may narrow them.", "r²SCAN+rVV10 can choose the wrong magnetic order, or give one to a crystal that really has none."], "structure": {"cell": {"a": 7.748, "b": 4.462, "c": 8.363, "beta": 107.4}, "sites": [["K", "1a", 0, 0, 0], ["K", "1e", 0.5, 0.5, 0], ["Np", "1f", 0, 0.5, 0.5], ["Ge", "1g", 0.5, 0, 0.5], ["Te", "2m", 0.2397, 0, 0.7065], ["Te", "2n", 0.2655, 0.5, 0.2995]], "relaxed_in": "r²SCAN+rVV10", "starting_structure": "a calculated one from the Alexandria database"}, "values": {"filled_shells": {"K 3p": {"electrons_per_atom": 6.0, "centre_eV": -13.94, "lower_mark_eV": -14.0, "upper_mark_eV": -13.9}, "Np 6d": {"electrons_per_atom": 2.3, "centre_eV": null, "lower_mark_eV": null, "upper_mark_eV": -0.9}, "Np 5f": {"electrons_per_atom": 4.0, "centre_eV": -1.09, "lower_mark_eV": -1.7, "upper_mark_eV": -0.5}, "Ge 4s": {"electrons_per_atom": 1.9, "centre_eV": -6.56, "lower_mark_eV": -10.2, "upper_mark_eV": -0.5}, "Ge 4p": {"electrons_per_atom": 2.0, "centre_eV": null, "lower_mark_eV": null, "upper_mark_eV": -1.4}, "Te 5s": {"electrons_per_atom": 1.7, "centre_eV": -10.28, "lower_mark_eV": -10.9, "upper_mark_eV": -8.6}, "Te 5p": {"electrons_per_atom": 4.6, "centre_eV": -1.73, "lower_mark_eV": -3.3, "upper_mark_eV": -0.6}}, "shares_within_0.3_eV_of_the_valence_band_top_percent": {"Te 5p": 61, "Np 5f": 15, "Ge 4s": 14, "Np 6d": 6, "Ge 4p": 1, "the rest": 3}, "shares_within_0.3_eV_of_the_conduction_band_bottom_percent": {"Np 5f": 77, "Te 5p": 17, "Np 6d": 2, "Ge 4p": 1, "Ge 4s": 1, "the rest": 3}, "shares_of_the_highest_filled_state_percent": {"Te 5p": 54, "Np 5f": 28, "Ge 4s": 14, "the rest": 2}, "shares_of_the_lowest_empty_state_percent": {"Np 5f": 82, "Te 5p": 13, "Ge 4p": 1, "Ge 4s": 1, "Te 5s": 1, "the rest": 3}}, "ground_state": {"method": "r²SCAN+rVV10", "program": "our DFT code", "energy_above_hull_meV_per_atom": 71, "magnetic_order": "antiferromagnetic"}, "notes_on_the_results": {"notes": ["Part of Np 6d lies far down, among the s bands, which pull its lower mark down to −10.3 eV, and can pull its centre too, which comes out at −3.00 eV, so neither is given as a value.", "Part of Ge 4p lies far down, among the s bands, which pull its lower mark down to −9.3 eV, and can pull its centre too, which comes out at −3.22 eV, so neither is given as a value.", "The highest energy at which K 3p holds most of the states is −13.83 eV, and the next band begins 2.35 eV above that."]}, "run_times": {"this_property": ["Our DFT code, r²SCAN+rVV10 single point with density of states (16 atoms, 63 k-points, 390-point k-mesh for the density of states, spin-polarised): 69 s on 16 vCPUs (AMD EPYC)."]}}